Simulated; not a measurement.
{"formula": "Ba6Co2ON6", "space_group": "R-3", "property": "orbital make-up of the electronic states", "method": {"name": "r²SCAN, with Löwdin's projections of the states", "program": "our DFT code", "known_error": "In our tests on 61 crystals, our DFT code and VASP agreed within 0.05 eV on a centre and 1 point on a share nine times in ten, but another choice of orbitals often changes a share by 10 to 60% of itself, and typically moves a centre by 0.1 eV, or by 0.3 for an early metal's d and 0.7 for a metal's p."}, "notes": ["Our DFT code projects the states on free atoms' orbitals, made orthogonal by Löwdin's method, and our own script averages over energy, so counts and shares are approximate.", "A shell's centre is the mean energy of the middle 80% of its filled states, over all its element's atoms, and its marks are the means around their 10% and 90% points. Its count includes its share of the bonds, so a formally empty shell has one too.", "What a shell has below the lowest energy that is counted, as in the 2s bands of N, O and F, is left out, so its count can be short.", "Energies are from the Fermi level, and states are counted down to −12 eV, or −17 for Ba 5p. A shell may have gaps between its marks, so its centre is a mean and needn't be a level. Weight in a distant band can pull a mark far out, and the centre too.", "Densities of states are of both spins, and are converged to about 5%, except beside narrow peaks and in dips. Those at the Fermi level are averaged over about 0.1 eV, so beside a steep edge they take in its tail.", "The rest of the states lies in shells that aren't named, such as most elements' outer s, or in no orbital, as between the atoms. Most metals' empty p shells aren't projected on, so their neighbours' counts and shares take in part of that weight.", "The empty d shell of Ba is projected on for the shares, and not for the counts.", "The d shell of Ba is wide enough to take in part of the neighbours' states, so its weight at the Fermi level can be too high.", "These states are calculated without spin–orbit coupling, which would split Ba 5p.", "The remaining notes are on the crystal's structure and ground state.", "r²SCAN can give a metal moments that are too large, or that the real one lacks, and can choose the wrong order."], "caution": "The crystal's structure or ground state is in some doubt; see the notes after the results.", "structure": {"cell": {"a": 7.941, "c": 17.164}, "sites": [["Ba", "18f", 0.0173, 0.4169, 0.7491], ["Co", "6c", 0, 0, 0.248], ["O", "3a", 0, 0, 0], ["N", "18f", 0.0059, 0.219, 0.247]], "relaxed_in": "r²SCAN", "starting_structure": "a calculated one from the Open Quantum Materials Database"}, "values": {"filled_shells": {"Ba 5p": {"electrons_per_atom": 5.9, "centre_eV": -13.44, "lower_mark_eV": -14.6, "upper_mark_eV": -12.8}, "Co 3d": {"electrons_per_atom": 7.1, "centre_eV": -4.28, "lower_mark_eV": -5.8, "upper_mark_eV": -1.9}, "O 2p": {"electrons_per_atom": 5.3, "centre_eV": -3.52, "lower_mark_eV": -3.7, "upper_mark_eV": -3.1}, "N 2p": {"electrons_per_atom": 4.3, "centre_eV": -3.24, "lower_mark_eV": -5.2, "upper_mark_eV": -1.7}}, "states_at_the_fermi_level_per_eV_per_atom": 0.3, "mean_states_per_eV_per_atom_in_ranges_from_the_fermi_level": {"−1.5 to 0 eV": 0.18, "−0.3 to 0 eV": 0.22, "0 to 0.3 eV": 0.68, "0 to 1.5 eV": 0.52}, "shares_at_the_fermi_level_percent": {"N 2p": 50, "Co 3d": 25, "Ba 5d": 17, "O 2p": 1, "the rest": 7}, "states_at_the_fermi_level_per_eV_per_atom_of_its_element": {"Ba 5d": 0.13, "Co 3d": 0.58, "O 2p": 0.047, "N 2p": 0.38}}, "ground_state": {"method": "r²SCAN", "program": "our DFT code", "energy_above_hull_meV_per_atom": 35, "magnetic_order": "ferromagnetic", "kind_of_order_is_decided_in_this_method": false}, "notes_on_the_results": {"notes": ["Within 1.5 eV of the Fermi level the density of states, per eV and atom and averaged over about 0.1 eV, is highest (0.95) at +0.25 eV. It stays above half of that from +0.12 to +0.83 eV. Unaveraged, it is under 0.002, as in a gap or a very light band, from about −1.18 to −0.88 eV.", "The remaining notes are on the crystal's structure and ground state.", "The magnetic order is undecided, since the lowest states are too close to rank with confidence.", "A distortion to a lower symmetry strains the crystal by up to 0.5% and shifts atoms by up to 0.03 Å, which is averaged out in the structure that is given.", "The ground state's Fermi level lies about 0.9 eV above a gap of about 0.4 eV, with 2 electrons between them for every 15 atoms.", "Without a U, r²SCAN may turn an insulating nitride with moments into a metal: in our tests HSE06 opened a gap of over 0.3 eV in 12 of 40 such metals."]}, "run_times": {"this_property": ["Our DFT code, r²SCAN single point with density of states, 2 runs (15 atoms, 6×6×6 k-mesh, 1,210-point k-mesh for the density of states, spin-polarised): 4.6 to 6.9 min each on 16 vCPUs (AMD EPYC).", "Of these, the runs added for the analysis of the shells (methods run: r²SCAN) used 74 vCPU-minutes.", "Of these, the runs added for the analysis of the Fermi level (methods run: r²SCAN) used 1.8 vCPU-hours.", "A calculation may also rest on runs that weren't added for it."]}}